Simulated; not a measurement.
{"property": "adsorption energy", "adsorbate": "Htfac", "adsorbate_name": "trifluoroacetylacetone (enol)", "adsorbate_formula": "C5H5F3O2", "surface": "bare monoclinic ZrO₂(-111)", "series": ["Adsorption of the β-diketones on bare monoclinic ZrO₂(-111), changing the end groups", "Adsorption of Htfac on bare oxides, changing the oxide"], "definition": "The energy of the slab with one adsorbate, less those of the relaxed clean slab and the free adsorbate, so that a negative one means binding. It has no zero-point, thermal or spin–orbit term.", "method": "Plane-wave PAW DFT, with a dipole correction and Gaussian smearing of 0.01 eV, extrapolated to none. r²SCAN+rVV10 relaxed the slabs at a cutoff of 570 eV with the Γ point. rev-vdW-DF2, RPBE-D3, HSE06-D3 and ωB97M-V are self-consistent single points on those structures, at 510 eV (570 for ωB97M-V). D3 is the dftd3 library's, with zero damping for RPBE and Becke–Johnson damping for HSE06. The free adsorbate is in a box, at Γ, relaxed from a conformer that the learned potential OrbMol chose. The DFT code's cutoffs are the middle of a smooth edge, and its single points have its search for lower electronic states. The slab's runs have no spin, and that with the adsorbate was tested for a magnetic state.", "slab": "The slab was cut from the bulk crystal, with 3 trilayers, of which the lowest is held. Its back is bare and relaxed. Its cell has 72 O and 36 Zr, and one adsorbate on one side, which is 0.75 per nm².", "search": "The learned potential PET-MAD with D3 and another learned potential proposed poses from 240 starts and 48 further moves. DFT took a few steps in 13 trials, and went on to relax 6. The search was for the whole molecule, and didn't look for its reactions, whose products may lie much lower. Starts were put in contact, so a barrier may lie between the gas and a structure here.", "known_errors": "Against 25 measured energies of small molecules on bare MgO, TiO₂ and ZnO, r²SCAN+rVV10 passed our check. It missed them by 0.12 eV on average (20% of their mean), always binding too strongly, and changes between like cases by 0.08 eV (23%). The other methods' errors in the energies were 9% in rev-vdW-DF2, 17% in RPBE-D3, 24% in HSE06-D3 and 19% in ωB97M-V. None of those adsorbates had F, so this case counts as unchecked. In 76 adsorptions of molecules on silicon and, less often, its oxide and nitride, mostly weak ones, the mean differences from our values corrected to CCSD(T) were 8% (0.05 eV) for r²SCAN+rVV10, 10% for rev-vdW-DF2, 12% for ωB97M-V, 15% for RPBE-D3 and 17% for HSE06-D3. In 70 random cases, two searches that were at least as thorough as this one differed by over 0.05 eV in five (by up to 1.2 eV, or about 50%), and in a sixth only one of them found a minimum with the molecule whole. So a lower structure is missed in a few per cent or more. In 25 cases, 1.3 to 2 times the area moved the energy by 0.02 eV on average (1%), and 0.19 at most. In 27 cases on nine crystalline faces, a slab half as thick again moved it by 0.01 eV on average (1%) and 0.08 at most, but on rutile TiO₂(110) the thickness moved it by up to 0.3 eV (12%).", "adsorption_energy_eV": {"r²SCAN+rVV10": -2.3, "rev-vdW-DF2": -1.85, "RPBE-D3": -1.31, "HSE06-D3": -2.39, "ωB97M-V": -2.59}, "agreement": "The 5 functionals agree on the sign. They span 1.28 eV, or 56% of r²SCAN+rVV10's value.", "lower_product_from_another_start": {"about": "So in r²SCAN+rVV10 the whole adsorbate is at best metastable. The barrier to this wasn't calculated and may be high, and other products may lie lower.", "binding": "It is split into C5H4F3O2 (bonded to the surface's Zr) and H (bonded to the surface's O). Within the adsorbate 1 O–H bond opened.", "energy_from_the_same_zero_eV": {"r²SCAN+rVV10": -2.88, "rev-vdW-DF2": -2.41, "RPBE-D3": -2.07, "HSE06-D3": -2.83, "ωB97M-V": -3.08}}, "log10_of_the_desorption_rate_per_s": {"about": "Only an estimate, which takes the binding energy for the barrier. Its prefactor of 1e16 per second is assumed, and could be off by two or three powers of ten. Each 0.1 eV of error in the energy is about another, and r²SCAN+rVV10 mostly binds too strongly, so the true rate is probably higher, and may lie outside the range. A reaction may come first.", "150 °C": {"r²SCAN+rVV10": -11, "range_over_the_functionals": [-15, 0]}, "300 °C": {"r²SCAN+rVV10": -4, "range_over_the_functionals": [-7, 4]}}, "in_r²SCAN+rVV10": {"geometry": {"about": "A bond here is a distance within 0.4 Å of the sum of two covalent radii, or 0.3 Å with H.", "binding": "2 of its O are each bonded to 1 Zr of the surface; 1 of its C is bonded to 1 O of the surface; 1 of its C is bonded to 1 Zr of the surface.", "bonds_to_the_surface": {"adsorbate O (which had bonds to 1 C and 1 H) to surface Zr (which had bonds to 6 O)": {"ang": [2.27], "bond_index_ICOBI": [0.36]}, "adsorbate O (which had bonds to 1 C) to surface Zr (which had bonds to 6 O)": {"ang": [2.27], "bond_index_ICOBI": [0.39]}, "adsorbate C (which had bonds to 2 C and 1 O) to surface O (which had bonds to 2 Zr)": {"ang": [1.38], "bond_index_ICOBI": [0.98]}, "adsorbate C (which had bonds to 2 C and 1 H) to surface Zr (which had bonds to 6 O)": {"ang": [2.75], "bond_index_ICOBI": [0.2]}}, "height_of_its_lowest_O_over_the_outermost_O_ang": 1.04, "its_most_changed_bonds_free_and_adsorbed_ang": {"C–C": [[1.361, 1.521], [1.441, 1.387], [1.515, 1.548], [1.497, 1.496]], "C–O": [[1.307, 1.439], [1.247, 1.311]], "O–H": [[1.032, 1.017]]}, "largest_move_in_the_slab_but_for_H_ang": {"O": 0.42}, "shortest_distance_to_its_periodic_images_ang": 6.89}, "parts_of_the_energy_eV": {"straining_the_slab": 1.7, "straining_the_adsorbate": 2.45, "joining_the_two_in_those_shapes": -6.45}, "rVV10's_term_within_the_whole_eV": -0.66, "bader_charges_e": {"net_on_the_adsorbate's_atoms": -0.15, "at_its_closest_bonds_before_and_after": {"adsorbate O (which had bonds to 1 C and 1 H)": [-1.17, -1.17], "adsorbate O (which had bonds to 1 C)": [-1.18, -1.26], "adsorbate C (which had bonds to 2 C and 1 O)": [0.7, 1.1], "surface O (which had bonds to 2 Zr)": [-1.21, -1.27]}}, "dipole_of_the_free_adsorbate_debye": 3.36, "shift_of_the_vacuum_level_on_adsorption_eV": 0.13, "other_relaxed_structures": [{"binding": "2 of its O are each bonded to 1 Zr of the surface; 1 of its C is bonded to 1 O of the surface; 1 of its F is bonded to 1 Zr of the surface. Within the adsorbate 1 O–H bond opened and 1 O–H bond formed.", "closest_bonds": ["adsorbate O (which had bonds to 1 C and 1 H) to surface Zr (which had bonds to 6 O), 2.13 Å", "adsorbate C (which had bonds to 2 C and 1 O) to surface O (which had bonds to 2 Zr), 1.40 Å"], "energy_from_the_same_zero_eV": -2.16}, {"binding": "2 of its O are each bonded to 1 Zr of the surface; 1 of its C is bonded to 1 O of the surface.", "closest_bonds": ["adsorbate O (which had bonds to 1 C) to surface Zr (which had bonds to 6 O), 2.06 Å", "adsorbate C (which had bonds to 2 C and 1 O) to surface O (which had bonds to 2 Zr), 1.37 Å"], "energy_from_the_same_zero_eV": -2.11}], "structure": {"about": "In Å, from the slab's nearest atom, with z along the outward normal.", "cell_ang": [[11.97, 0.0, 0.0], [-4.981, 11.115, 0.0], [0.0, 0.0, 30.0]], "adsorbate": ["C 1.09 4.48 1.84", "C 0.25 3.36 1.29", "O -1.00 3.65 1.01", "C 0.78 2.09 1.12", "C -0.08 0.84 1.09", "O -1.48 1.18 1.16", "C 0.21 -0.01 2.36", "F -0.57 -1.09 2.40", "F 1.49 -0.42 2.35", "F 0.01 0.70 3.48", "H 0.85 5.42 1.36", "H 0.84 4.58 2.90", "H 2.15 4.26 1.78", "H 1.79 1.94 1.50", "H -1.55 2.20 1.21"], "nearest_atoms_of_the_slab": ["O 0.00 0.00 0.00", "Zr -1.89 0.73 -1.02", "Zr -1.71 4.12 -1.10", "O 0.47 7.19 -0.05", "O -2.98 2.56 -0.56", "O 3.40 2.48 -0.63", "O 0.33 4.68 -1.23", "O -0.58 2.28 -1.37", "Zr 1.44 2.88 -1.43", "Zr 1.55 6.36 -1.51", "O 2.75 -1.12 -0.51", "O 3.42 6.31 -0.51", "O -2.98 -1.20 -0.58", "O -2.31 6.29 -0.56", "Zr 0.97 -1.09 -1.60", "O 1.89 0.88 -2.01", "Zr 4.55 4.41 -0.96", "Zr 3.96 0.45 -1.21", "O -0.29 -2.66 -1.04", "O -0.85 -0.29 -2.47"]}}, "orbital_levels_from_the_vacuum_eV": {"about": "A thin slab's edges differ from a thick crystal's, and may be those of either face. An empty level within 1.2 eV of the vacuum is left out.", "r²SCAN+rVV10": {"clean_slab_over_the_whole_zone": {"highest_filled": -6.85, "lowest_empty": -2.74}, "free_adsorbate": {"highest_filled": -6.91, "lowest_empty": -2.94}, "with_the_adsorbate_on_the_mesh": {"highest_filled": -6.75, "lowest_empty": -2.84, "shares_of_those_on_the_adsorbate": [0.7, 0.0]}}, "HSE06": {"clean_slab_over_the_whole_zone": {"highest_filled": -7.54, "lowest_empty": -2.34}, "free_adsorbate": {"highest_filled": -7.47, "lowest_empty": -2.59}, "with_the_adsorbate_on_the_mesh": {"highest_filled": -7.3, "lowest_empty": -2.46, "shares_of_those_on_the_adsorbate": [0.74, 0.0]}}}, "runs_below": "They are those on the slab with its adsorbate, and any that ran out of memory. The references' had like inputs, and are left out with their warnings. The first steps were stopped after six on purpose, which the DFT code can call a failure.", "run_times": ["relaxations with a learned potential, and not DFT (123 atoms): 45 s on one shared H100.", "search for poses with the learned potential PET-MAD-S 1.6.0 and D3 (123 atoms): 1,329 s on 16 vCPUs (Intel Xeon).", "r²SCAN+rVV10 first steps from several poses in the DFT code, 4 runs (123 atoms): 249 to 931 s each on 8 vCPUs (AMD EPYC, Intel Xeon).", "r²SCAN+rVV10 relaxation, 6 runs (123 atoms): 160 to 714 s each on 8 vCPUs (AMD EPYC, Intel Xeon).", "r²SCAN+rVV10 single point, 4 runs (123 atoms): 358 to 727 s each on 8 vCPUs (AMD EPYC, Intel Xeon).", "rev-vdW-DF2 and RPBE single points, 2 runs (123 atoms): 93 to 120 s each on 8 vCPUs (Intel Xeon).", "HSE06 single point, 2 runs (123 atoms): 370 to 752 s each on 8 vCPUs (AMD EPYC, Intel Xeon).", "run in the DFT code that needed more memory, 2 runs: 890 to 2,021 s each on 8 vCPUs (AMD EPYC, Intel Xeon).", "ωB97M-V single point, 2 runs (123 atoms): 1,133 to 1,425 s each on 16 vCPUs (AMD EPYC, Intel Xeon)."]}